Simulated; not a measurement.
{"formula": "Y3Pd7Ag2", "space_group": "R-3m", "property": "electric field gradients and quadrupole couplings", "method": {"name": "r²SCAN", "program": "our DFT code", "known_error": "In our tests on 74 crystals, 83 quadrupole couplings of various elements lay typically 10% from the measured ones, and within 25% four times in five, though small ones can be far off."}, "notes": ["The gradients are for atoms at rest. Vzz is the tensor's principal value of largest size. A coupling is the size of eQVzz/h, for the isotope's tabulated quadrupole moment Q (Stone, IAEA, INDC(NDS)-0833, 2021). A site's number counts its element's sites in the structure's order."], "caution": "Some of these results are doubtful; see the notes after them.", "structure": {"cell": {"a": 5.41, "c": 26.435}, "sites": [["Y", "3a", 0, 0, 0], ["Y", "6c", 0, 0, 0.1382], ["Pd", "3b", 0, 0, 0.5], ["Pd", "18h", 0.1645, 0.8355, 0.2474], ["Ag", "6c", 0, 0, 0.3338]], "relaxed_in": "r²SCAN", "starting_structure": "a guess, made by putting other elements into a known structure and scaling its cell"}, "values": {"sites": {"Y1": {"Vzz_1e21_V_per_m2": 5.11, "asymmetry": 0.0}, "Y2": {"Vzz_1e21_V_per_m2": 1.56, "asymmetry": 0.0}, "Pd1": {"Vzz_1e21_V_per_m2": -7.69, "asymmetry": 0.0, "Vzz_axis": "along c", "isotope": "105Pd", "quadrupole_coupling_size_MHz": 123, "highest_NQR_line_MHz": 36.8}, "Pd2": {"Vzz_1e21_V_per_m2": -9.9, "asymmetry": 0.44, "Vzz_axis": "at 45° to its shortest bond (to Pd)", "isotope": "105Pd", "quadrupole_coupling_size_MHz": 158, "highest_NQR_line_MHz": 45.8}, "Ag": {"Vzz_1e21_V_per_m2": -10.6, "asymmetry": 0.0}}}, "ground_state": {"method": "r²SCAN", "program": "our DFT code", "energy_above_hull_meV_per_atom": 153, "magnetic_order": "none"}, "notes_on_the_results": {"notes": ["By Löwdin's projections, Pd1's d orbitals hold 9.32 electrons, and dxy + dx²−y² − (dxz + dyz)/2 − dz² is +0.06, with z along the axis of Vzz; Pd2's d orbitals hold 9.37 electrons, and dxy + dx²−y² − (dxz + dyz)/2 − dz² is +0.02, with z along the axis of Vzz. These counts move charge from anions to cations, so they compare only between sites with like neighbours, and to about 0.03 electron. A positive imbalance makes Vzz more positive, but uneven p orbitals, which aren't counted, often outweigh it.", "The gradient at Pd1 and Pd2 is what is left of large parts that cancel. In our repeats of gradients over 0.3 × 10²¹ V/m² that passed our other checks, our DFT code's and VASP's sizes differed by over a quarter at 3 of 36 sites of Pd and 12 of 55 of Pt.", "At Y1, Y2 and Ag, a coarser mesh of k-points may change the gradient by up to a quarter, or by 0.04 × 10²¹ V/m² where it is small."]}, "run_times": {"this_property": ["Our DFT code, r²SCAN single point with electric field gradients (12 atoms, 864 k-points): 11 s on 16 vCPUs (AMD EPYC).", "Our DFT code, r²SCAN single point with electric field gradients (12 atoms, 500 k-points): 19 s on 4 vCPUs (AMD EPYC).", "Our DFT code, r²SCAN single point (12 atoms, 500 k-points): 30 s on 4 vCPUs (AMD EPYC).", "Together these used 6.2 vCPU-minutes."]}}